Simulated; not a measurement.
{"formula": "CaMg3Ag2", "space_group": "P6/mmm", "property": "electric field gradients and quadrupole couplings", "method": {"name": "r²SCAN", "program": "dft", "known_error": "In our tests on 74 crystals, 83 quadrupole couplings of various elements lay typically 10% from the measured ones, and within 25% four times in five, though small ones can be far off."}, "notes": ["The gradients are for atoms at rest. Vzz is the tensor's principal value of largest size. A coupling is the size of eQVzz/h, for the isotope's tabulated quadrupole moment Q (Stone, IAEA, INDC(NDS)-0833, 2021)."], "caution": "Some of these results are doubtful; see the notes after them.", "values": {"sites": {"Ca": {"Vzz_1e21_V_per_m2": 0.96, "asymmetry": 0.0, "isotope": "43Ca", "quadrupole_coupling_size_MHz": 0.949, "highest_NQR_line_MHz": 0.203}, "Mg": {"Vzz_1e21_V_per_m2": 1.6, "asymmetry": 0.23, "Vzz_axis": "at right angles to c", "isotope": "25Mg", "quadrupole_coupling_size_MHz": 7.72, "highest_NQR_line_MHz": 2.29}, "Ag": {"Vzz_1e21_V_per_m2": -1.63, "asymmetry": 0.0}}}, "structure": {"cell": {"a": 5.931, "c": 4.506}, "sites": [["Ca", "1a", 0, 0, 0], ["Mg", "3g", 0.5, 0, 0.5], ["Ag", "2c", "1/3", "2/3", 0]], "relaxed_in": "r²SCAN", "starting_structure": "a calculated one from the Alexandria database"}, "ground_state": {"method": "r²SCAN", "program": "dft", "energy_above_hull_meV_per_atom": 34, "magnetic_order": "none"}, "notes_on_the_results": {"notes": ["At Ca and Ag, a coarser mesh of k-points may change the gradient by up to a quarter, or by 0.04 × 10²¹ V/m² where it is small."]}, "run_times": {"this_property": ["r²SCAN single point with electric field gradients (6 atoms, 3,528 k-points): 5 s on 16 vCPUs (Intel Xeon).", "r²SCAN single point with electric field gradients (6 atoms, 1,694 k-points): 18 s on 4 vCPUs (Intel Xeon).", "Together these used 2.5 vCPU-minutes."]}}